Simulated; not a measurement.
{"formula": "Ra2CoMoO6", "space_group": "Fm-3m", "property": "magnetic ground state among collinear orders", "method": {"name": "r²SCAN+U (U = 2.3 eV on Co and 2.7 eV on Mo)", "program": "dft", "known_error": "On oxides and halides with a U in our tests, it told rightly whether a magnet has a net moment or is an antiferromagnet in 158 of 184, missed measured ordered moments by 0.3 μB on average, and gave an order to 10 of 11 that really have none."}, "notes": ["The moments are spins alone, and a site's is that within a sphere whose radius is about 0.4 of its atom's shortest bond.", "The values with spin–orbit coupling rest on a further run, with no atom moved and the spins started along c. All the others leave it out.", "Nearly all the compounds of Ra from which the hull is built are copies of like elements' compounds, so a missing competing phase is likelier than usual.", "In our tests on oxides, the gap in r²SCAN with a U missed measured ones by 0.5 eV on average, and was about as often too wide as too narrow."], "caution": "Some of these results are doubtful; see the notes after them.", "structure": {"cell": {"a": 8.226}, "sites": [["Ra", "8c", 0.25, 0.25, 0.25], ["Co", "4a", 0, 0, 0], ["Mo", "4b", 0.5, 0.5, 0.5], ["O", "24e", 0.2646, 0, 0]], "relaxed_in": "r²SCAN+U (U = 2.3 eV on Co and 2.7 eV on Mo)", "starting_structure": "a guess, made by putting other elements into another crystal's structure, with its cell estimated from like compounds, by learned potentials and a fit to DFT's volumes"}, "values": {"magnetic_order": "antiferromagnetic", "kind_of_order_is_decided_in_this_method": true, "net_moment_μB_per_formula_unit": 0.0, "site_moments_μB": {"Co": [2.66, -2.66]}, "with_spin_orbit": {"sizes_of_spin_moments_μB": {"Co": 2.66}}, "without_it_on_the_same_k_points": {"sizes_of_spin_moments_μB": {"Co": 2.66}}, "list_of_orders": [{"order": "the ground state's order (spins opposed in half of the Co–Co pairs at 5.82 Å)", "energy_meV_per_magnetic_atom": -7.5}, {"order": "spins opposed in 2/3 of the Co–Co pairs at 5.82 Å", "energy_meV_per_magnetic_atom": -0.5}, {"order": "parallel spins", "energy_meV_per_magnetic_atom": 0}, {"order": "no moments", "energy_meV_per_magnetic_atom": 2464}]}, "ground_state": {"method": "r²SCAN+U", "program": "dft", "energy_above_hull_meV_per_atom": 0}, "notes_on_the_results": {"notes": ["By their coarse meshes of k-points, the list's energies can be several meV off.", "Spins are opposed in half of the Co–Co pairs at 5.82 Å and in all at 8.23 Å. The spins form alternating (111) layers, 4.7 Å apart.", "This is the lowest state found from four collinear starts. The list's distances and energies, per Co, are from rougher runs with fewer k-points, on the structure relaxed from parallel spins. With the two compared states relaxed and with the full k-points, this state lies 7.4 meV per Co below parallel spins. In the list, the state at +2464 is a metal.", "The electrons with a U may settle in several states, and this is the lowest that a search found in this cell. The orbitals with a U have less symmetry than the starting structure, and the atoms were free to follow. A run that starts from free atoms' orbitals, with high parallel spins, ends instead in a metal. Before DFT's relaxation, which may have begun from a structure that a learned potential had relaxed, that lies 90 meV per atom above the lowest state that a search of the orbitals finds."]}}